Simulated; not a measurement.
{"material": "rock-salt MgO with 2 Ti for Mg and 2 Mg vacancies in 16 formula units, in the lowest arrangement found, stress-free", "wanted": "its permittivity, soft modes and gap, as a capacitor's dielectric", "series": ["rock-salt MgO with 2 M for Mg and 2 Mg vacancies in 16 formula units, in the lowest arrangement found, stress-free: M changes", "rock-salt MgO with n times 1 Ti for Mg and 1 Mg vacancy, in the lowest arrangement found, stress-free: the share changes", "rock-salt MgO with 2 Ti for Mg in 16 formula units, made neutral, in the lowest arrangement found, stress-free: what makes it neutral changes"], "method": "Plane-wave PAW DFT in VASP 6.6.1 (a patched build, r10), at 0 K and without spin, in a neutral periodic cell, Mg₁₂Ti₂O₁₆. It has a cutoff of 600 eV, mostly the GW potentials, a correction for Pulay stress, and 16 k-points, moved a quarter of a step off Γ. The learned potential PET-MAD relaxed all 31 distinct arrangements of the added and missing atoms. It then searched for distortions from 205 shaken starts, and PBEsol relaxed its lowest 4 minima and went on from the lowest. The arrangements had two searches, of which the second and longer favoured symmetric ones, and replaced the first only if PBEsol put it 3 meV per formula unit lower. Each functional relaxed the atoms and the lattice itself, and went on downhill wherever a vibration at Γ was unstable, alone or with a strain, whose stiffness was taken from the learned potential. So only distortions with this cell's period were tried. Force constants are by central differences: along all 87 directions in PBEsol, and along the soft and polar ones (7 in r²SCAN+rVV10 and 6 in the LDA) in the others, with PBEsol's between the rest. Optical permittivities and Born charges are by perturbation theory, which VASP doesn't have for meta-GGAs. So each permittivity that is labelled r²SCAN+rVV10 has that functional's structure and forces, but PBEsol's optical part and Born charges on that structure. For fields of 1 MV/cm, the atoms are relaxed at fixed strain under the field's forces on their zero-field Born charges, with the symmetry that the field leaves. Gaps are on a finer mesh through Γ. A hybrid's is for the r²SCAN+rVV10 structure, as PBEsol's gap there plus the hybrid's change from it on a coarse mesh. The dielectric-dependent hybrid is PBE0 with its share of exact exchange set to 1 over PBEsol's mean optical permittivity there.", "definitions": "Permittivities are relative and at fixed strain, for one domain with classical ions at 0 K, and have no part from moving walls, hopping defects or carriers. a, b and c are the conventional axes of the ideal rock-salt structure, as this cell deforms them. Where it shears them, values along a, b and c are along the three perpendicular directions that lie nearest to them. A mean is a third of the trace. A numerical range is for every force constant being 0.1 eV/Å² stiffer or softer, and a permittivity is given as over a value where a direction that carries a dipole is too flat to resolve. The permittivity between two fields is the change in electric displacement over the change in field, each applied to the relaxed cell. An axis's soft mode is the lowest transverse vibration that gives at least a tenth of the ions' permittivity along it, or else the one that gives most. Where several give about a tenth, a slight change in the forces can change which that is. A negative frequency is an imaginary one. A polar distortion is one that allows a polarisation which the ions on their ideal sites wouldn't, and may be only a dopant's off-centring. Shifts are from the nearest ideal sites, less the anions' mean shift. Their polarisation has no part from the electrons, and includes that of the atoms that move around a dopant or vacancy, which isn't ferroelectricity. Space groups hold within 0.012 Å, and coordinations are Hoppe's effective ones. A cell's framework is the bonds of the cations on Mg's sites, up to 1.3 times each one's mean length. The cell counts as its phase while it keeps most of the ideal framework's bonds, gains few others, and keeps roughly its shape, so it may be tilted, distorted, or rebuilt around a dopant.", "known_errors": ["Against measurements, where the first method is judged by marks that were set beforehand. In these checks alone, a cell with any polar distortion counts as having a 1/ε of 0, since none of the measured crystals is ferroelectric.", "1/ε of rock-salt oxides at room temperature, in r²SCAN+rVV10, PBEsol and the LDA: 4 values are off by a mean 20%, 32% and 29%, or with signs −18%, −32% and −27% (mark 20%). That passes.", "1/ε between undoped oxides or their axes, in r²SCAN+rVV10, PBEsol and the LDA: 20 changes are off by 23%, 24% and 26% of their mean size (mark 50%); the sign is right in 20, 20 and 20 of 20 (mark 80%). That passes. Scored again afterwards, with each polar cell's own permittivity: 20 changes are off by 24%, 26% and 26% of their mean size; the sign is right in 20, 19 and 20 of 20.", "1/ε with doping or alloying, in rutile, perovskites and MgO, where Al in rutile has only a sign, in r²SCAN+rVV10, PBEsol and the LDA: 7 changes are off by 132%, 122% and 136% of their mean size (mark 50%); the sign is right in 8, 5 and 7 of 10 (mark 80%). That misses. Scored again afterwards, with each polar cell's own permittivity: 7 changes are off by 62%, 72% and 63% of their mean size; the sign is right in 8, 6 and 7 of 10.", "The permittivity in a field has no check against measurements for such oxides.", "Undoped oxides' soft modes at room temperature, in r²SCAN+rVV10, PBEsol and the LDA: 11 values are off by a mean 17%, 27% and 15%, or with signs −14%, −27% and −9% (mark 15%). That misses.", "Undoped oxides' lattice constants at room temperature, in r²SCAN+rVV10, PBEsol and the LDA: 12 values are off by a mean 0.2%, 0.3% and 1.2%, or with signs −0.2%, −0.3% and −1.2% (mark 0.5%). That passes.", "Undoped oxides' optical permittivity, which for the first method is PBEsol's on its structure, in r²SCAN+rVV10, PBEsol and the LDA: 7 values are off by a mean 15%, 16% and 15%, or with signs 15%, 16% and 15% (mark 10%). That misses.", "Undoped oxides' gaps, mostly optical ones, in HSE06, the dielectric-dependent hybrid, r²SCAN+rVV10, PBEsol and the LDA: 18 values are off by a mean 8%, 6%, 29%, 42% and 40%, or with signs −2.6%, 3.0%, −29%, −42% and −40% (mark 10%); 11 changes are off by 38%, 20%, 38%, 48% and 43% of their mean size (mark 50%); the sign is right in 10, 11, 10, 9 and 10 of 11 (mark 80%). That passes.", "Measured films of about Mg₁₃Be₃O₁₆ have a permittivity of 18 (Lee and others), nearly twice MgO's, which this method misses: r²SCAN+rVV10 gives about 9.6, against MgO's 9.5.", "A finer k-mesh moved a soft mode's force constant by up to 0.1 eV/Å² in rutile, anatase and SrTiO₃, which is about 3% of a permittivity of 100, and 30% of one of 1,000. Equivalent axes can differ by as much. Four cases were repeated whole on finer meshes, which moved their gaps by under 1%.", "In the first 63 repeats in Quantum ESPRESSO, with other potentials, PBEsol's 1/ε differed by a median 3%. Soft crystals differed more: KTaO₃'s permittivity was about 330 here and 2,500 there, and BaO's 109 and 75.", "A doped cell is one arrangement, and not an average over them. So the arrangement, and the cell's shape, can decide the sign of a change, and of a trend with the share.", "The learned potential slightly favours polar forms. Of the first 135 cells that were searched again from another seed, two ended lower, by 1 and 4 meV per formula unit. "], "static_permittivity_along_a_b_c": {"r²SCAN+rVV10": [15.5, 17.8, 11.9], "PBEsol": [17.1, 19.9, 12.7], "LDA": [15.5, 17.7, 11.8]}, "mean_static_permittivity": {"r²SCAN+rVV10": 15.0, "PBEsol": 16.5, "LDA": 15.0}, "principal_static_permittivities": {"r²SCAN+rVV10": [10.6, 15.5, 19.0], "PBEsol": [11.3, 17.1, 21.3], "LDA": [10.6, 15.5, 18.9]}, "optical_permittivity_along_a_b_c": {"PBEsol on the r²SCAN+rVV10 structure": [3.7, 3.76, 3.62], "PBEsol": [3.71, 3.77, 3.62], "LDA": [3.68, 3.74, 3.6]}, "along b (the most polarisable axis in PBEsol)": {"static_permittivity's_numerical_range": {"r²SCAN+rVV10": [17.5, 18.0], "PBEsol": [19.6, 20.2], "LDA": [17.4, 17.9]}, "permittivity_between_fields_of_±1_MV_per_cm": {"r²SCAN+rVV10": 17.9, "PBEsol": 19.8, "LDA": 17.7}, "polarisation_gained_in_each_field_uC_per_cm2": {"r²SCAN+rVV10": [1.5, 1.5], "PBEsol": [1.67, 1.67], "LDA": [1.48, 1.48]}, "energy_stored_in_each_field_J_per_cm3": {"r²SCAN+rVV10": [0.75, 0.75], "PBEsol": [0.83, 0.83], "LDA": [0.74, 0.74]}}, "soft_mode_along_a_b_c_per_cm": {"r²SCAN+rVV10": [256, 212, 225], "PBEsol": [243, 200, 213], "LDA": [255, 223, 223]}, "its_share_of_the_ions'_permittivity": {"r²SCAN+rVV10": [0.36, 0.1, 0.11], "PBEsol": [0.46, 0.19, 0.12], "LDA": [0.36, 0.3, 0.11]}, "the_cell's_lowest_and_highest_optical_vibration_per_cm": {"PBEsol": [159, 711]}, "gap_eV": {"r²SCAN+rVV10": 3.26, "PBEsol": 2.88, "LDA": 2.85, "HSE06": 4.61, "dielectric-dependent hybrid": 5.59}, "dielectric-dependent_hybrid's_share_of_exact_exchange": 0.271, "space_group": {"r²SCAN+rVV10": "C2/m", "PBEsol": "C2/m", "LDA": "C2/m"}, "a_b_c_A": {"r²SCAN+rVV10": [4.178, 4.177, 4.234], "PBEsol": [4.196, 4.196, 4.254], "LDA": [4.15, 4.149, 4.205]}, "angles_deg": {"r²SCAN+rVV10": [90.8, 90.0, 90.0], "PBEsol": [90.9, 90.0, 90.0], "LDA": [90.8, 90.0, 90.0]}, "volume_per_formula_unit_A3": {"r²SCAN+rVV10": 18.47, "PBEsol": 18.72, "LDA": 18.1}, "mean_polar_shift_of_Mg_along_a_b_c_A": {"r²SCAN+rVV10": [0.0, 0.0, 0.0], "PBEsol": [0.0, 0.0, 0.0], "LDA": [0.0, 0.0, 0.0]}, "what_explains_them_in_r²SCAN+rVV10": {"by_element": {"Mg": {"mean_bond_A": 2.082, "shortest_bond_A": 1.964, "coordination": 5.7, "largest_shift_A": 0.14, "mean_PBEsol_born_charge_along_a_b_c_e": [2.02, 2.04, 2.01]}, "Ti": {"mean_bond_A": 1.962, "shortest_bond_A": 1.831, "coordination": 5.7, "largest_shift_A": 0.08, "mean_PBEsol_born_charge_along_a_b_c_e": [4.67, 4.79, 4.42]}, "O": {"largest_shift_A": 0.24, "mean_PBEsol_born_charge_along_a_b_c_e": [-2.1, -2.13, -2.06]}}, "framework's_bonds": {"ideal": 84, "lost": 0, "new": 0}, "valence_edge": {"over_the_mean_potential_at_the_oxygen_cores_eV": 121.68, "elements'_shares": {"O": 0.96}}, "conduction_edge": {"over_the_mean_potential_at_the_oxygen_cores_eV": 124.94, "elements'_shares": {"Ti": 0.89, "O": 0.1}}}, "changes": {"from": "rock-salt MgO, stress-free", "1000 over the mean static permittivity": {"r²SCAN+rVV10": -39.2, "PBEsol": -38.6, "LDA": -39.6, "methods_agree_on_the_sign": "yes"}, "the permittivity between fields of ±1 MV/cm along the most polarisable axis": {"r²SCAN+rVV10": 8.43, "PBEsol": 9.7, "LDA": 8.3, "methods_agree_on_the_sign": "yes"}, "the gap, in eV": {"r²SCAN+rVV10": -2.49, "PBEsol": -1.77, "LDA": -2.19, "HSE06": -2.05, "dielectric-dependent hybrid": -2.52, "methods_agree_on_the_sign": "yes"}}, "r²SCAN+rVV10_structure": {"cell_A": [[4.178, 4.148, 4.205], [4.178, 4.206, -4.263], [-4.178, 4.206, -4.263]], "fractional_positions": {"Mg": "0.2412 0.0089 0.7501; 0.9997 0.2348 0.2491; 0.0003 0.0152 0.0009; 0.9997 0.7494 0.7345; 0.0003 0.5006 0.5155; 0.4977 0.2525 0.7681; 0.2353 0.7601 0.4953; 0.5023 0.9975 0.4819; 0.7588 0.2411 0.4999; 0.7647 0.4899 0.7547; 0.4977 0.7704 0.2501; 0.5023 0.4796 0.9999", "Ti": "0.2577 0.4910 0.2487; 0.7423 0.7590 0.0013", "O": "0.0140 0.0012 0.5152; 0.9860 0.2488 0.7348; 0.9945 0.5177 0.0122; 0.5116 0.9749 0.9864; 0.2497 0.9854 0.2650; 0.4842 0.5025 0.4867; 0.0055 0.7323 0.2378; 0.2497 0.5154 0.7351; 0.2506 0.2607 0.4904; 0.4884 0.2751 0.2636; 0.7494 0.9893 0.7596; 0.5158 0.7475 0.7633; 0.2506 0.7397 0.0113; 0.7494 0.5103 0.2387; 0.7503 0.2646 0.9850; 0.7503 0.7346 0.5149"}}, "run_times": ["a search with the learned potential PET-MAD (30 atoms): 96 s on 16 vCPUs (AMD EPYC).", "a search with the learned potential PET-MAD (30 atoms): 114 s on 32 vCPUs (Intel Xeon).", "PBEsol relaxation in VASP, 5 runs (30 atoms): 84 to 138 s each on 32 vCPUs (AMD EPYC, Intel Xeon).", "PBEsol forces on displaced atoms in VASP, 4 runs (30 atoms): 490 to 629 s each on 32 vCPUs (AMD EPYC, Intel Xeon).", "r²SCAN+rVV10 relaxation in VASP (30 atoms): 616 s on 32 vCPUs (AMD EPYC).", "PBEsol permittivity and Born charges by perturbation theory in VASP, 2 runs (30 atoms): 624 to 677 s each on 32 vCPUs (AMD EPYC).", "r²SCAN+rVV10 forces on displaced atoms in VASP, 3 runs (30 atoms): 537 to 741 s each on 32 vCPUs (AMD EPYC, Intel Xeon).", "r²SCAN+rVV10 relaxation under constant forces in VASP (30 atoms): 711 s on 32 vCPUs (AMD EPYC).", "r²SCAN+rVV10 levels on a fine mesh in VASP (30 atoms): 223 s on 32 vCPUs (AMD EPYC).", "PBEsol relaxation under constant forces in VASP (30 atoms): 96 s on 32 vCPUs (Intel Xeon).", "PBEsol levels on a fine mesh in VASP, 2 runs (30 atoms): 104 to 122 s each on 32 vCPUs (AMD EPYC, Intel Xeon).", "LDA relaxation in VASP (30 atoms): 115 s on 32 vCPUs (Intel Xeon).", "LDA forces on displaced atoms in VASP (30 atoms): 386 s on 32 vCPUs (AMD EPYC).", "LDA permittivity and Born charges by perturbation theory in VASP (30 atoms): 617 s on 32 vCPUs (Intel Xeon).", "LDA relaxation under constant forces in VASP (30 atoms): 107 s on 32 vCPUs (AMD EPYC).", "LDA levels on a fine mesh in VASP (30 atoms): 117 s on 32 vCPUs (AMD EPYC).", "HSE06 single point in VASP (30 atoms): 917 s on 32 vCPUs (AMD EPYC).", "dielectric-dependent hybrid single point in VASP (30 atoms): 1,147 s on 32 vCPUs (AMD EPYC)."]}